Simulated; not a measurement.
{"formula": "Pb2NiUS5", "space_group": "Cmc2_1", "property": "band gap", "method": {"name": "HSE06, without phonons or spin–orbit coupling", "program": "dft", "known_error": "We have no test on such magnets, and in our tests on four magnetic dioxides of actinides HSE06 missed the measured gap by 0.3 eV on average."}, "notes": ["The least direct gap is taken within one spin.", "Spin–orbit coupling, which is left out, may narrow or close this gap.", "In our tests on 186 insulators with lead, it took 0.3 eV off the gap in the median, and up to 1.4.", "HSE06 can open a false gap in a magnetic chalcogenide, pnictide or intermetallic compound of V, Cr, Fe, Co or Ni that is really a metal, or make a real gap far too wide: in one of our tests three times the measured one.", "HSE06 with spin–orbit coupling isn't set up here for magnets.", "Coordinates of k are in the reciprocal axes of the conventional cell.", "The remaining notes are on the crystal's structure and ground state.", "A partly filled 5f shell has several states in r²SCAN, and a calculation can end in one that is up to 0.1 eV per atom above the lowest, with another gap and another ranking of the magnetic orders.", "The ground state's moments on uranium are the spins alone, without the orbital moments that spin–orbit coupling brings. The real moments on uranium, and their order, may be quite different, or they may vanish.", "r²SCAN puts the filled 5f levels of uranium too high and the empty ones too low, which can close a gap, and then makes its magnetic order unreliable.", "Without a U, r²SCAN can turn an insulating sulfide or selenide with moments into a metal, as r²SCAN did GaV₄S₈ in our tests, though most such metals had no gap in HSE06 either.", "r²SCAN can give a metal moments that are too large, or that the real one lacks, and can choose the wrong order."], "caution": "The crystal's structure or ground state is in some doubt; see the notes after the results.", "structure": {"cell": {"a": 4.031, "b": 17.033, "c": 12.351}, "sites": [["Pb", "4a", 0, 0.0986, 0], ["Pb", "4a", 0, 0.113, 0.3419], ["Ni", "4a", 0, 0.4377, 0.2239], ["U", "4a", 0, 0.1983, 0.6451], ["S", "4a", 0, 0.0419, 0.6424], ["S", "4a", 0, 0.2937, 0.0022], ["S", "4a", 0, 0.3103, 0.2861], ["S", "4a", 0, 0.3542, 0.6611], ["S", "4a", 0, 0.5013, 0.8871]], "relaxed_in": "r²SCAN", "starting_structure": "a calculated one from the Alexandria database"}, "values": {"band_gap_eV": 0.93, "gap_type": "indirect", "valence_top_at": "Γ", "conduction_bottom_at": "zone-boundary point k = (0.5, 0.5, 0)", "least_direct_gap_eV": 1.4, "least_direct_gap_at": "Γ", "band_gap_with_spin_orbit_eV": null}, "ground_state": {"method": "r²SCAN", "program": "dft", "energy_above_hull_meV_per_atom": 46, "band_gap_eV": 0.0, "band_gap_with_spin_orbit_eV": 0.0, "magnetic_order": "ferrimagnetic", "kind_of_order_is_decided_in_this_method": false}, "notes_on_the_results": {"notes": ["Both edges belong to the spin of the negative moments.", "The structure was relaxed as a metal's, since r²SCAN leaves it no gap.", "The remaining notes are on the crystal's structure and ground state.", "The magnetic order is undecided, since the lowest states are too close to rank with confidence."]}, "run_times": {"this_property": ["HSE06 single point with band energies, 2 runs (18 atoms, 60 k-points, bands at 8 k-points, spin-polarised): 28 to 89 min each on 32 vCPUs (Intel Xeon).", "PBEsol+U single point, 2 runs (18 atoms, 10 k-points, spin-polarised): 61 s to 9.0 min each on 4 vCPUs (Intel Xeon).", "PBEsol+U search for the lowest filling of the orbitals (18 atoms, 10 k-points, spin-polarised, light settings): 8.2 min on 4 vCPUs (Intel Xeon).", "Together these used 63 vCPU-hours."]}}